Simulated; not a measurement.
{"formula": "Y6MgPd2", "space_group": "Immm", "property": "Bader charges", "method": {"name": "r²SCAN, with Bader's analysis of the density", "program": "our DFT code", "known_error": "In our tests on over 100 crystals, our DFT code's and VASP's mean charges of an element differed by 0.01 e in the median, and by about 0.3 e at most, in perchlorates, where our DFT code's match a calculation with all the electrons."}, "notes": ["Sites are numbered by element in the order of the structure's list, and are given only where an element's atoms differ by 0.05 e or more.", "A Bader charge is not an oxidation state: in a salt it's usually smaller, and in an alloy it also counts how the atoms share the space.", "Our own script averages the atoms' charges, and gives any maximum of the density on a bond between two like atoms of a non-metal or metalloid to those atoms.", "Electrons between the atoms, as in an electride, count as an atom's unless the density has a maximum there."], "caution": "The crystal's structure or ground state is in some doubt; see the notes after the results.", "structure": {"cell": {"a": 9.504, "b": 9.839, "c": 10.506}, "sites": [["Y", "8l", 0, 0.1974, 0.2349], ["Y", "8m", 0.3019, 0, 0.3243], ["Y", "8n", 0.2917, 0.1827, 0], ["Mg", "2a", 0, 0, 0], ["Mg", "2c", 0.5, 0.5, 0], ["Pd", "4g", 0, 0.3414, 0], ["Pd", "4j", 0.5, 0, 0.1316]], "relaxed_in": "r²SCAN", "starting_structure": "a calculated one from the Alexandria database"}, "values": {"mean_charges_e": {"Y": 1.01, "Mg": -1.42, "Pd": -2.33}, "charges_of_unlike_sites_e": {"Y1": 0.67, "Y2": 1.14, "Y3": 1.22, "Mg1": -1.11, "Mg2": -1.73, "Pd1": -2.38, "Pd2": -2.28}, "mean_basin_volumes_Å3": {"Y": 23.6, "Mg": 36.3, "Pd": 33.8}}, "ground_state": {"method": "r²SCAN", "program": "our DFT code", "energy_above_hull_meV_per_atom": 12, "magnetic_order": "ferromagnetic", "kind_of_order_is_decided_in_this_method": false}, "notes_on_the_results": {"notes": ["The remaining notes are on the crystal's structure and ground state.", "DFT often gives a metal weak moments that the real one lacks, so this one's may not be real."]}, "run_times": {"this_property": ["Our DFT code, r²SCAN single point with Bader charges (18 atoms, 192 k-points, spin-polarised): 83 s on 16 vCPUs (AMD EPYC)."]}}